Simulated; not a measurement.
{"formula": "V2Pd2C", "space_group": "R-3m", "property": "orbital make-up of the electronic states", "method": {"name": "r²SCAN, with Löwdin's projections of the states", "program": "our DFT code", "known_error": "In our tests on 61 crystals, our DFT code and VASP agreed within 0.05 eV on a centre and 1 point on a share nine times in ten, but another choice of orbitals often changes a share by 10 to 60% of itself, and typically moves a centre by 0.1 eV, or by 0.3 for an early metal's d and 0.7 for a metal's p."}, "notes": ["Our DFT code projects the states on free atoms' orbitals, made orthogonal by Löwdin's method, and our own script averages over energy, so counts and shares are approximate.", "A shell's centre is the mean energy of the middle 80% of its filled states, over all its element's atoms, and its marks are the means around their 10% and 90% points. Its count includes its share of the bonds, so a formally empty shell has one too.", "Energies are from the Fermi level, and states are counted down to −12 eV, or −17 for V 3d and C 2p. A shell may have gaps between its marks, so its centre is a mean and needn't be a level. Weight in a distant band can pull a mark far out, and the centre too.", "Densities of states are of both spins, and are converged to about 5%, except beside narrow peaks and in dips. Those at the Fermi level are averaged over about 0.1 eV, so beside a steep edge they take in its tail.", "The rest of the states lies in shells that aren't named, such as most elements' outer s, or in no orbital, as between the atoms. Most metals' empty p shells aren't projected on, so their neighbours' counts and shares take in part of that weight."], "caution": "The crystal's structure or ground state is in some doubt; see the notes after the results.", "values": {"filled_shells": {"V 3d": {"electrons_per_atom": 3.8, "centre_eV": -2.86, "lower_mark_eV": -6.6, "upper_mark_eV": -0.3}, "Pd 4d": {"electrons_per_atom": 9.3, "centre_eV": -3.12, "lower_mark_eV": -4.8, "upper_mark_eV": -1.3}, "C 2p": {"electrons_per_atom": 3.3, "centre_eV": -4.91, "lower_mark_eV": -6.5, "upper_mark_eV": -3.1}}, "states_at_the_fermi_level_per_eV_per_atom": 1.02, "mean_states_per_eV_per_atom_in_ranges_from_the_fermi_level": {"−1.5 to 0 eV": 0.66, "−0.3 to 0 eV": 0.79, "0 to 0.3 eV": 0.95, "0 to 1.5 eV": 0.87}, "shares_at_the_fermi_level_percent": {"V 3d": 65, "Pd 4d": 24, "C 2p": 1, "the rest": 10}, "states_at_the_fermi_level_per_eV_per_atom_of_its_element": {"V 3d": 1.65, "Pd 4d": 0.61, "C 2p": 0.055}}, "structure": {"cell": {"a": 2.855, "c": 26.259}, "sites": [["V", "6c", 0, 0, 0.3763], ["Pd", "6c", 0, 0, 0.1226], ["C", "3a", 0, 0, 0]], "relaxed_in": "r²SCAN", "starting_structure": "a calculated one, made by putting other elements into a structure from the Materials Project or the Crystallography Open Database and relaxing it with the learned potential PET-OMat"}, "ground_state": {"method": "r²SCAN", "program": "our DFT code", "energy_above_hull_meV_per_atom": 33, "magnetic_order": "ferromagnetic", "kind_of_order_is_decided_in_this_method": false}, "notes_on_the_results": {"notes": ["Within 1.5 eV of the Fermi level the density of states, per eV and atom and averaged over about 0.1 eV, is highest (1.06) at +0.55 eV. Within 1.5 eV of the Fermi level it is lowest (0.48) at −0.65 eV.", "The remaining notes are on the crystal's structure and ground state.", "The magnetic order is undecided, since the lowest states are too close to rank with confidence. DFT often gives a metal weak moments that the real one lacks, so this one's may not be real."]}, "run_times": {"this_property": ["Our DFT code, r²SCAN single point with density of states (5 atoms, 14×14×14 k-mesh, 26×26×26 k-mesh for the density of states, spin-polarised): 67 s on 16 vCPUs (AMD EPYC)."]}}